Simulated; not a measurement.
{"formula": "SnP2S6", "space_group": "R3", "property": "band gap under pressure", "method": {"name": "r²SCAN+rVV10, from cells of slightly less and more volume with the shape and atoms relaxed, at 0 K", "program": "dft", "known_error": "In our tests of r²SCAN on nine mostly stiff crystals without moments, the gap's dE/d ln V was on average 1.0 eV from the measured one and its dE/dP 7 meV per GPa, though a soft crystal's error per GPa can be many times that."}, "notes": ["Its molecules, chains or layers are only weakly bound to one another, so the modulus, and any slope per GPa, is rough.", "The slopes leave out spin–orbit coupling, which can change them.", "The remaining notes are on the crystal's structure and ground state.", "The gap in r²SCAN+rVV10 is typically 20 to 30% too narrow, by our tests."], "caution": "Some of these results are doubtful; see the notes after them.", "structure": {"cell": {"a": 6.017, "c": 19.484}, "sites": [["Sn", "3a", 0, 0, 0], ["P", "3a", 0, 0, 0.2757], ["P", "3a", 0, 0, 0.3896], ["S", "9b", 0.0122, 0.3393, 0.0845], ["S", "9b", 0.0132, 0.676, 0.9148]], "relaxed_in": "r²SCAN+rVV10", "starting_structure": "a calculated one from the Materials Project"}, "values": {"gap_slope_with_pressure_meV_per_GPa": 36.1, "gap_slope_with_log_volume_eV": -0.76, "least_direct_gap_slope_with_log_volume_eV": 0.24, "hydrostatic_bulk_modulus_GPa": 21.1}, "ground_state": {"method": "r²SCAN+rVV10", "program": "dft", "energy_above_hull_meV_per_atom": 0, "band_gap_eV": 1.56, "band_gap_with_spin_orbit_eV": 1.56, "magnetic_order": "none"}, "notes_on_the_results": {"notes": ["With 2% less and more volume (steps of 0.02 in ln V), and the shape and atoms relaxed, the pressure changes by +0.46 and −0.38 GPa, which is a bulk modulus of 21.1 GPa. Each 1% of volume changes a by 0.18% and c by 0.64%.", "The r²SCAN+rVV10 gap changes by +17 meV when squeezed and by −14 meV when stretched, so dE/d ln V is −0.76 eV and dE/dP is 36.1 meV per GPa.", "The least direct gap changes by −4 meV when squeezed and by +5 meV when stretched, so its dE/d ln V is 0.24 eV and its dE/dP is −11.2 meV per GPa.", "A slope of under 1 eV in the volume is within the method's error, so even its sign is unsure."]}, "run_times": {"this_property": ["r²SCAN+rVV10 relaxation in a fixed cell, 5 runs (9 atoms, 200 k-points): from 6 s (1 step) to 15 s (6 steps) on 16 vCPUs (AMD EPYC), summing to 61 s.", "r²SCAN+rVV10 single point with band energies, 3 runs (9 atoms, 4×4×4 k-mesh, bands at 37 k-points): 11 to 13 s each on 4 vCPUs (AMD EPYC), summing to 37 s.", "Together these used 19 vCPU-minutes."]}}